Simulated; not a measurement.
{"formula": "Hg3CdSe4", "space_group": "I-42m", "property": "relaxed structure and formation energy", "method": {"name": "r²SCAN+rVV10", "program": "dft", "known_error": "On compounds with a large volume per atom in our tests, it missed measured formation enthalpies by 0.06 eV per atom and volumes by 1.7% on average. Its competing phases and elements may have used one too. Put on one zero, their energies agreed within 0.13 meV per atom in nine of ten, but about one magnetic run in fifty ended in another state."}, "notes": ["A learned potential took the relaxation's first steps, and DFT finished it. No distortion of lower symmetry was looked for, except any that an order of spins or orbitals brings, so the crystal may be unstable against one.", "The values with spin–orbit coupling rest on a further run, with no atom moved. All the others leave it out.", "The hull is built from a list of measured and predicted phases of these elements, in the same method. Most of those were relaxed by a learned potential and then loosely by DFT, which in a few left the potential's cell as it was.", "A label such as Hg1 counts that element's sites, in the structure's order.", "The formation energy is relative to solid Hg, hcp Cd and trigonal Se."], "caution": "Some of these results are doubtful; see the notes after them.", "values": {"formation_energy_eV_per_atom": -0.35, "energy_above_hull_meV_per_atom": 22, "cohesive_energy_eV_per_atom": 2.15, "band_gap_eV": 0.0, "states_at_fermi_level_per_eV_per_atom": 0.003, "unenhanced_sommerfeld_coefficient_mJ_per_K2_per_mol_of_atoms": 0.008, "density_g_per_cm3": 7.41, "volume_Å3_per_atom": 28.85, "magnetic_order": "none", "formation_energy_with_spin_orbit_eV_per_atom": -0.359, "band_gap_with_spin_orbit_eV": 0.0, "states_at_fermi_level_with_spin_orbit_per_eV_per_atom": 0.0, "dimensions_of_bonding": 3, "is_polar": false, "nearest_neighbours_Å": {"Cd–Se": 2.64, "Hg–Se": 2.66}, "neighbours": {"Hg1": "4 Se at 2.66 Å [HgSe₄ tetrahedron]", "Hg2": "4 Se at 2.66 Å [HgSe₄ tetrahedron]", "Cd": "4 Se at 2.64 Å [CdSe₄ tetrahedron]", "Se": "1 Cd at 2.64 Å and 3 Hg at 2.66 Å"}, "lowest_mixture_of_other_formulas": [{"formula": "HgSe", "space_group": "P3_221", "share_of_atoms": 0.75, "formation_energy_eV_per_atom": -0.254, "structure_is_from": "the Materials Project"}, {"formula": "CdSe", "space_group": "P6_3mc", "share_of_atoms": 0.25, "formation_energy_eV_per_atom": -0.726, "structure_is_from": "the Materials Project"}], "energy_above_that_mixture_meV_per_atom": 22}, "structure": {"cell": {"a": 6.133, "c": 12.273}, "sites": [["Hg", "2a", 0, 0, 0], ["Hg", "4d", 0, 0.5, 0.25], ["Cd", "2b", 0, 0, 0.5], ["Se", "8i", 0.2486, 0.2486, 0.3757]], "relaxed_in": "r²SCAN+rVV10", "before_relaxation": {"source": "a calculated one from the Alexandria database", "space_group": "I-42m", "cell": {"a": 6.242, "c": 12.509}, "sites": [["Hg", "2a", 0, 0, 0], ["Hg", "4d", 0, 0.5, 0.25], ["Cd", "2b", 0, 0, 0.5], ["Se", "8i", 0.2483, 0.2483, 0.3758]]}}, "notes_on_the_results": {"notes": ["The states at the Fermi level are averaged over about 0.1 eV. The mesh of k-points doesn't resolve so few, so they and the Sommerfeld coefficient are only rough.", "Through its 4 Se, each Hg shares corners with 8 Hg (Hg–Se–Hg 109°) and 4 Cd. Through its 4 Se, Cd shares corners with 12 Hg.", "The HgSe in the mixture lies 24 meV per atom below its usual form, which is in space group F-43m (COD 9000047).", "Another structure of this formula, one built by analogy in space group P-43m, is level with the crystal, and has nearly the same volume.", "No lower state came from starting with parallel spins.", "Any gap is under 0.05 eV, as the valence and conduction bands touch or nearly do. They are at most 0.01 eV apart.", "With spin–orbit coupling it has no gap, as the valence and conduction bands touch. Without it there is none, as they touch.", "Its bands, in r²SCAN+rVV10, touch or overlap only slightly, and that functional can close a real gap."]}, "run_times": {"relaxation_and_ground_state": ["The learned potential PET-MAD, first guess at the structure, which DFT may not use (8 atoms): 11 s on 4 vCPUs (AMD EPYC).", "r²SCAN+rVV10 single point, 5 runs (8 atoms): from 11 s (36 k-points, spin-polarised) to 33 s (392 k-points) on 4 vCPUs (AMD EPYC), summing to 1.8 min.", "r²SCAN+rVV10 relaxation (8 atoms, 144 k-points, 5 steps): 12 s on 16 vCPUs (AMD EPYC).", "r²SCAN+rVV10 single point with band energies, 2 runs (8 atoms, 200 k-points): 16 s (bands at 112 k-points) and 25 s (bands at 301 k-points) on 16 vCPUs (AMD EPYC).", "r²SCAN+rVV10 single point with band energies (8 atoms, 200 k-points, bands at 3 k-points): 21 s on 4 vCPUs (AMD EPYC).", "r²SCAN+rVV10 single point with density of states (8 atoms, 75 k-points, 600-point k-mesh for the density of states): 42 s on 4 vCPUs (AMD EPYC).", "r²SCAN+rVV10+SOC single point with density of states (8 atoms, 75 k-points, 600-point k-mesh for the density of states): 59 s on 16 vCPUs (AMD EPYC).", "r²SCAN+rVV10+SOC single point with band energies (8 atoms, 75 k-points, bands at 8 k-points): 15 s on 16 vCPUs (AMD EPYC).", "Together these used 46 vCPU-minutes."]}}